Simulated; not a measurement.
{"fragment": "H", "formula": "H", "covered_by": "CH3*, 14 in the cell, or 8.9 a nm²", "face": "IrSi(011)", "about": "Part of a network of reactions for the thermal atomic layer deposition of IrSi on itself. The slab was cut from the crystal at rev-vdW-DF2's lattice (a = 5.556, b = 3.295, c = 6.265 Å), and is 7.4 Å thick, with its lowest 50% of atoms held and Si outermost. In rev-vdW-DF2 it had the lowest surface energy, by only 1 to 3%, of 38 endings of 9 low-index faces that aren't polar, each in its smallest cell, at chemical potentials midway between those of the film's equilibria with its two neighbouring solids. In rev-vdW-DF2's tests of this slab with Cl, CO and an adatom, a finer k-mesh than the energies' moved an energy of adsorption by up to 0.03 eV (1.6%), and more held layers by 0.07 eV (4.1%), where the percentages are of those energies' mean size.", "method": "Plane-wave PAW DFT in our DFT code. rev-vdW-DF2 made the structures and vibrations, from starts that learned potentials proposed, and r²SCAN+rVV10, optB88-vdW and RPBE are single points on those structures. optB88-vdW is close kin to rev-vdW-DF2, so their agreement shows little. RPBE has no dispersion, so it binds large fragments too weakly, to the slab and to each other. A star marks what is adsorbed. Energies are electronic, with no zero-point energy unless they say so. PET-MAD ran with D3 dispersion. The slab is Ir48Si48, with its lowest 48 atoms held, in a cell of 1.57 nm² by 22.5 Å, with a dipole correction. Its k-mesh is 2×2 shifted for structures and 2×2 shifted for energies, which are extrapolated from a Gaussian smearing of 0.2 eV. Each energy had a search for lower electronic states. rev-vdW-DF2's also tested for a magnet, and the other methods have spin only where it found one. In a bond or a structure the slab's atoms are marked (s) and the layer's (l), and z is from the slab's highest atom under the layer alone. Atoms count as bonded within 1.22 times the sum of their covalent radii plus 0.1 Å, and hollows of different stacking aren't told apart. Wavenumbers are with the slab held still, so by the reduced mass the stretch of a bond to one of its atoms is too low, by up to about half where that atom is much the lighter. The layer is held still too, so the stretch of a heavy atom's bond to one of its light atoms can be several times too low. The layer's copies are spectators, and whatever the equation names is added to them. Every structure has that same count, which stay whole on the slab but are arranged anew, and its energy is taken against the layer alone, as its own search arranged it, which needn't be the lowest way. What is added can squeeze the spectators into the rest of a small cell, which can cost more than on a wide face at this coverage. Only a metal atom that is added, bare or in a complex, may bond to spectators, and not if one of its ligands is their like. Any other bond to one counts as another species, and so as another step. Whether such a layer would form, or last at a process's temperature, isn't tested here.", "the_layer_alone_in_rev-vdW-DF2": {"copies_by_their_bonds": {"C to 1 Si": 8, "C to 1 Ir": 6}}, "known_errors": ["Against 9 binding energies of H, O and small molecules on Ru, Rh and Ir, derived from measurements, the mean absolute error was 0.33 eV (29% of the mean size) in rev-vdW-DF2, 0.49 (43%) in r²SCAN+rVV10, 0.33 (29%) in optB88-vdW and 0.29 (25%) in RPBE. In rev-vdW-DF2, all of them were too strong. RPBE's error is mostly that of NH₃ and two alkanes, which it binds too weakly or not at all. In rev-vdW-DF2, 7 differences between them of over 0.2 eV (0.61 on average) were 25% off, and 100% had the right sign. So rev-vdW-DF2 missed our pass mark (0.2 eV and 25%, with differences under 50% off and 85% right in sign). Trends between faces are barely tested. No measured case had a halogen, a precursor or a large ligand, or was on Mo or a compound.", "That check is of clean faces. Among spectators only two values were checked, water's binding among O on Ru and CO's barrier to burning among O on Rh (with 0.44 of a layer, against the measured 0.5), and the mean absolute error was 0.18 eV (20% of the mean size) in rev-vdW-DF2, 0.33 (37%) in r²SCAN+rVV10, 0.18 (21%) in optB88-vdW and 0.27 (30%) in RPBE. These are too few for a pass.", "A lower arrangement may exist. A fragment that is no step's reactant has seldom had such a start.", "Of 161 random states and tops on covered faces, a search twice as long from another seed found one lower by over 0.1 eV for 29 (18%), by 1.12 eV at most, and only a higher one for 25. It found one for 1 of the 2 that had none.", "In 14 random cases with no spin in the narrower cells, VASP's r²SCAN+rVV10 gave the saddles' heights over their two ends within 0.008 eV of this program's on average (1.0% of their mean size), and 0.04 eV at worst."], "search": "The learned potential PET-MAD relaxed 64 starts, and then 32 changes to the lowest. Some were set aside, as a spectator broke up (5 starts); a spectator rose out of contact with the slab (3 starts). Another learned potential relaxed the lowest again. DFT relaxed 3 of the proposed structures.", "reaction": "0.5 H2(g) → H*", "its_energy_eV": {"covered": {"rev-vdW-DF2": -0.62, "r²SCAN+rVV10": -0.79, "optB88-vdW": -0.55, "RPBE": -0.44, "range": "0.35 eV, 58% of their mean size (0.24 eV without RPBE)", "signs": "agree"}, "clean": {"rev-vdW-DF2": -0.36, "r²SCAN+rVV10": -0.53, "optB88-vdW": -0.29, "RPBE": -0.23}}, "rise_from_the_clean_face_eV": {"rev-vdW-DF2": -0.26, "r²SCAN+rVV10": -0.26, "optB88-vdW": -0.26, "RPBE": -0.21, "range": "0.05 eV, 20% of their mean size (0.00 eV without RPBE)", "signs": "agree"}, "in_rev-vdW-DF2": {"bonded": "H to 1 Ir", "bonded_on_the_clean_face": "H to 1 Ir", "bonds_to_the_slab_Å": {"H1–Ir(s)": [1.6]}, "bader_charge_e": -0.09, "work_function_eV": {"the_layer_alone": 4.3, "with_it": 4.27}, "wavenumbers_cm-1": "533 608 2146", "to_the_nearest_spectators_Å": ["H1–H(l) 2.16", "H1–H(l) 2.42", "H1–H(l) 2.60"], "structure_Å": "H1 0.00 0.00 0.38; Ir(s) 0.32 -0.26 -1.17; H(l) 1.35 -0.31 2.04; H(l) -0.28 -1.57 2.20; H(l) -2.22 -1.15 1.11"}, "run_times": ["a search for a fragment's layers with the learned potential PET-MAD (176 atoms): 4,402 s on 16 vCPUs (AMD EPYC).", "anneals by molecular dynamics, and relaxations with a learned potential, and not DFT (152 atoms): 132 s on one shared H100.", "relaxations with a learned potential, and not DFT, 2 runs (152 to 153 atoms): 1 s each on one shared H100.", "rev-vdW-DF2 relaxation of a slab in our DFT code, 8 runs (152 to 153 atoms): 85 to 427 s each on 16 vCPUs (AMD EPYC, Intel Xeon).", "rev-vdW-DF2 single point on a slab in our DFT code, with a search for lower electronic states, 4 runs (152 to 153 atoms): 89 to 438 s each on 16 vCPUs (AMD EPYC, Intel Xeon).", "a search for a fragment's poses with the learned potential PET-MAD (97 atoms): 49 s on 16 vCPUs (AMD EPYC).", "a search for a fragment's poses among spectators with the learned potential PET-MAD (153 atoms): 435 s on 16 vCPUs (Intel Xeon).", "r²SCAN+rVV10 single point on a slab in our DFT code, with a search for lower electronic states, 2 runs (152 to 153 atoms): 128 to 158 s each on 16 vCPUs (AMD EPYC).", "optB88-vdW single point on a slab in our DFT code, with a search for lower electronic states, 2 runs (152 to 153 atoms): 46 to 60 s each on 16 vCPUs (AMD EPYC, Intel Xeon).", "RPBE single point on a slab in our DFT code, with a search for lower electronic states, 2 runs (152 to 153 atoms): 36 to 70 s each on 16 vCPUs (AMD EPYC, Intel Xeon).", "rev-vdW-DF2 force constants of an adsorbate by finite differences in our DFT code (153 atoms): 478 s on 16 vCPUs (Intel Xeon)."]}